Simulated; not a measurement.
{"formula": "Cs3Mn2I8", "space_group": "R-3m", "property": "orbital make-up of the electronic states", "method": {"name": "r²SCAN+U+rVV10 (U = 1.7 eV on Mn), with Löwdin's projections of the states", "program": "our DFT code", "known_error": "In our tests on eleven compounds of Cr to Ni, VASP's U, which acts on other orbitals than our DFT code's, gave the d states 1 to 9 points more of the valence edge, in one made the lowest empty state another band's, and moved the d states' centre up by up to 0.4 eV and the anion's p down by up to 0.6 in the five where those were compared, while another choice of orbitals often changes a share by 10 to 60% of itself."}, "notes": ["Our DFT code projects the states on free atoms' orbitals, made orthogonal by Löwdin's method, and our own script averages over energy, so counts and shares are approximate.", "A shell's centre is the mean energy of the middle 80% of its filled states, over all its element's atoms, and its marks are the means around their 10% and 90% points. Its count includes its share of the bonds, so a formally empty shell has one too.", "Energies are from the Fermi level, and states are counted down to −12 eV, or −17 for Cs 5p and I 5p. A shell may have gaps between its marks, so its centre is a mean and needn't be a level. Weight in a distant band can pull a mark far out, and the centre too.", "The U lowers the filled states of the shell that it acts on and raises the empty ones, so these figures depend on its size.", "Densities of states are of both spins, and are converged to about 5%, except beside narrow peaks and in dips. Those at the Fermi level are averaged over about 0.1 eV, so beside a steep edge they take in its tail.", "The empty d shell of Cs isn't projected on, though those of Ca, Sr and Ba are. So the other atoms' figures take in part of that weight, and can read up to about a fifth higher than they would beside one of those three.", "The rest of the states lies in shells that aren't named, such as most elements' outer s, or in no orbital, as between the atoms. Most metals' empty p shells aren't projected on, so their neighbours' counts and shares take in part of that weight.", "These states are calculated without spin–orbit coupling, which would split Cs 5p and I 5p.", "The remaining notes are on the crystal's structure and ground state.", "r²SCAN+U+rVV10 can choose the wrong magnetic order, or give one to a crystal that really has none."], "caution": "The crystal's structure or ground state is in some doubt; see the notes after the results.", "values": {"filled_shells": {"Cs 5p": {"electrons_per_atom": 6.0, "centre_eV": -7.66, "lower_mark_eV": -7.7, "upper_mark_eV": -7.6}, "Mn 3d": {"electrons_per_atom": 5.3, "centre_eV": -3.7, "lower_mark_eV": -4.1, "upper_mark_eV": -1.3}, "I 5p": {"electrons_per_atom": 5.6, "centre_eV": -1.45, "lower_mark_eV": -3.0, "upper_mark_eV": -0.6}}, "states_at_the_fermi_level_per_eV_per_atom": 0.54, "mean_states_per_eV_per_atom_in_ranges_from_the_fermi_level": {"−1.5 to 0 eV": 1.32, "−0.3 to 0 eV": 0.36, "0 to 0.3 eV": 0.26, "0 to 1.5 eV": 0.052}, "shares_at_the_fermi_level_percent": {"I 5p": 90, "Mn 3d": 9, "the rest": 2}, "states_at_the_fermi_level_per_eV_per_atom_of_its_element": {"Mn 3d": 0.3, "I 5p": 0.78}}, "structure": {"cell": {"a": 8.031, "c": 32.148}, "sites": [["Cs", "3a", 0, 0, 0], ["Cs", "6c", 0, 0, 0.2061], ["Mn", "6c", 0, 0, 0.4031], ["I", "6c", 0, 0, 0.3206], ["I", "18h", 0.1592, 0.8408, 0.1046]], "relaxed_in": "r²SCAN+U+rVV10 (U = 1.7 eV on Mn)", "starting_structure": "a calculated one from the Alexandria database"}, "ground_state": {"method": "r²SCAN+U+rVV10", "program": "our DFT code", "energy_above_hull_meV_per_atom": 76, "magnetic_order": "ferromagnetic", "kind_of_order_is_decided_in_this_method": false}, "notes_on_the_results": {"notes": ["Within 1.5 eV of the Fermi level the density of states, per eV and atom and averaged over about 0.1 eV, is highest (2.37) at −0.65 eV. It stays above half of that from −2.23 to −0.48 eV, which reaches beyond those 1.5 eV. Within 1.5 eV of the Fermi level it is lowest (0.000) at the upper end of that range.", "The remaining notes are on the crystal's structure and ground state.", "The magnetic order is undecided, since the lowest states are too close to rank with confidence.", "The Mn ions lie on a symmetry axis and, by a rough count from the net moment, may have their d level partly filled. Uniform strains that split it led to no clearly lower state, but no run started from a Jahn–Teller distortion that alternates from ion to ion. So r²SCAN+U+rVV10 could have missed a gap that needs such a distortion, or an order of the orbitals or charges.", "The electrons with a U may settle in several states, and this is the lowest that a search found in this cell.", "The crystal comes out as a metal with its U, which suits insulators: a U favours moments, and an order of charges or orbitals that would open a gap can be missed.", "Spin–orbit coupling takes the ground state's density of states at the Fermi level from 0.54 to 0.41 per eV per atom."]}, "run_times": {"this_property": ["Our DFT code, r²SCAN+U+rVV10 single point with density of states (13 atoms, 6×6×6 k-mesh, 10×10×10 k-mesh for the density of states, spin-polarised): 1.7 min on 16 vCPUs (AMD EPYC)."]}}